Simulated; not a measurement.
{"formula": "CaY3Ru2", "space_group": "P4/mmm", "property": "relaxed structure and formation energy", "method": {"name": "r²SCAN", "program": "dft", "known_error": "On alloys and other crystals with few anions or none in our tests, it missed measured formation enthalpies by 0.05 eV per atom and volumes by 1.5% on average. Its competing phases and elements may have used any of our builds. Put on one zero, their energies agreed within 0.13 meV per atom in nine of ten, but about one magnetic run in fifty ended in another state."}, "notes": ["A learned potential took the relaxation's first steps, and DFT finished it. No distortion of lower symmetry was looked for, except any that an order of spins or orbitals brings, so the crystal may be unstable against one.", "The hull is built from a list of measured and predicted phases of these elements, in the same method. Most of those were relaxed by a learned potential and then loosely by DFT, which in a few left the potential's cell as it was.", "In our tests the cohesive energies of 22 transition metals missed by 0.4 eV per atom on average, and a compound carries its elements' errors in proportion.", "The states at the Fermi level are averaged over about 0.1 eV.", "A label such as Y1 counts that element's sites, in the structure's order.", "The formation energy is relative to fcc Ca, hcp Y (ferromagnetic in r²SCAN, unlike the real metal; the moments lower that metal by about 40 meV per Y atom) and hcp Ru.", "Our list of phases has no other structure of this formula, so none was compared."], "values": {"formation_energy_eV_per_atom": -0.251, "energy_above_hull_meV_per_atom": 25, "cohesive_energy_eV_per_atom": 4.76, "band_gap_eV": 0.0, "states_at_fermi_level_per_eV_per_atom": 0.59, "unenhanced_sommerfeld_coefficient_mJ_per_K2_per_mol_of_atoms": 1.39, "density_g_per_cm3": 5.55, "volume_Å3_per_atom": 25.39, "magnetic_order": "none", "dimensions_of_bonding": 3, "is_polar": false, "nearest_neighbours_Å": {"Y–Ru": 2.88, "Ca–Ca": 3.44}, "neighbours": {"Ca": "4 Ca at 3.44 Å and 8 Y at 3.96 Å [distorted cuboctahedron]", "Y1": "8 Ru at 3.01 Å and 6 Y (2 at 3.31 and 4 at 3.44 Å)", "Y2": "4 Ru at 2.88 Å, 5 Y (1 at 3.31 and 4 at 3.44 Å) and 4 Ca at 3.96 Å", "Ru": "8 Y (4 at 2.88 and 4 at 3.01 Å)"}, "shortest_distances_of_other_pairs_Å": {"Ru–Ru": 3.44}, "lowest_mixture_of_other_formulas": [{"formula": "Y3Ru2", "space_group": "I4/mmm", "share_of_atoms": 0.833, "formation_energy_eV_per_atom": -0.331, "structure_is_by_analogy": true}, {"formula": "Ca", "share_of_atoms": 0.167}], "energy_above_that_mixture_meV_per_atom": 25}, "structure": {"cell": {"a": 3.44, "c": 12.872}, "sites": [["Ca", "1a", 0, 0, 0], ["Y", "1d", 0.5, 0.5, 0.5], ["Y", "2h", 0.5, 0.5, 0.243], ["Ru", "2g", 0, 0, 0.3627]], "relaxed_in": "r²SCAN", "before_relaxation": {"source": "a calculated one from the Alexandria database", "space_group": "P4/mmm", "cell": {"a": 3.455, "c": 12.767}, "sites": [["Ca", "1a", 0, 0, 0], ["Y", "1d", 0.5, 0.5, 0.5], ["Y", "2h", 0.5, 0.5, 0.2387], ["Ru", "2g", 0, 0, 0.36]]}}, "notes_on_the_results": {"notes": ["No lower state came from starting with parallel or opposed spins. The first, coarse run had moments, which died in the relaxation."]}, "run_times": {"relaxation_and_ground_state": ["The learned potential PET-MAD, first guess at the structure, which DFT may not use (6 atoms): 12 s on 4 vCPUs (AMD EPYC).", "r²SCAN single point, 12 runs: from 6 s (6 atoms, 196 k-points, light settings) to 47 s (12 atoms, 98 k-points, spin-polarised, light settings) on 4 vCPUs (AMD EPYC), summing to 3.2 min.", "r²SCAN relaxation, 3 runs (6 atoms, 5 steps): from 11 s (588 k-points) to 16 s (256 k-points, spin-polarised) on 16 vCPUs (AMD EPYC), summing to 40 s.", "r²SCAN single point with band energies (6 atoms, 288 k-points, bands at 162 k-points): 20 s on 4 vCPUs (AMD EPYC).", "Together these used 26 vCPU-minutes."]}}